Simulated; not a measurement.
{"formula": "RbBiBe2F8", "space_group": "R32", "property": "electric field gradients and quadrupole couplings", "method": {"name": "r²SCAN", "program": "dft", "known_error": "In our tests on 74 crystals, 83 quadrupole couplings of various elements lay typically 10% from the measured ones, and within 25% four times in five, though small ones can be far off."}, "notes": ["The gradients are for atoms at rest. Vzz is the tensor's principal value of largest size. A coupling is the size of eQVzz/h, for the isotope's tabulated quadrupole moment Q (Stone, IAEA, INDC(NDS)-0833, 2021, and for Bi arXiv:2503.19488). A site's number counts its element's sites in the structure's order. The gradients are calculated with harder PAW data than usual, which can change the gradients at elements other than Bi by about a tenth.", "Spin–orbit coupling is left out, which can move the gradients at and beside Bi. In our tests it moved some heavy elements' by next to nothing, and Bi's in Bi₂Se₃ by over half.", "The remaining notes are on the crystal's structure and ground state.", "Without spin–orbit coupling, the gap in r²SCAN of a compound of Pb, Bi or Po can be far wider than the real one, as it is in PbTe and Bi₂Te₃.", "With spin–orbit coupling a gap in r²SCAN is usually too narrow, so it needn't be nearer the real one than the gap without."], "values": {"sites": {"Rb": {"Vzz_1e21_V_per_m2": 5.55, "asymmetry": 0.0, "isotope": "87Rb", "quadrupole_coupling_size_MHz": 17.9, "highest_NQR_line_MHz": 8.96}, "Bi": {"Vzz_1e21_V_per_m2": -11.3, "asymmetry": 0.0, "Vzz_axis": "along c", "isotope": "209Bi", "quadrupole_coupling_size_MHz": 115, "highest_NQR_line_MHz": 19.2}, "Be": {"Vzz_1e21_V_per_m2": -0.47, "asymmetry": 0.0, "isotope": "9Be", "quadrupole_coupling_size_MHz": 0.597, "highest_NQR_line_MHz": 0.299}, "F1": {"Vzz_1e21_V_per_m2": 5.23, "asymmetry": 0.0}, "F2": {"Vzz_1e21_V_per_m2": 7.52, "asymmetry": 0.41}}}, "structure": {"cell": {"a": 4.959, "c": 25.081}, "sites": [["Rb", "3a", 0, 0, 0], ["Bi", "3b", 0, 0, 0.5], ["Be", "6c", 0, 0, 0.2478], ["F", "6c", 0, 0, 0.3065], ["F", "18f", -0.0064, 0.2901, 0.2232]], "relaxed_in": "r²SCAN", "starting_structure": "a calculated one from the Alexandria database"}, "ground_state": {"method": "r²SCAN", "program": "dft", "energy_above_hull_meV_per_atom": 57, "magnetic_order": "none"}, "notes_on_the_results": {"notes": ["By Löwdin's projections, Bi's p orbital along the axis of Vzz holds 0.40 electrons, and the two across it 0.37 each on average. These counts move charge from anions to cations, so they compare only between sites with like neighbours, and to about 0.03 electron. In our tests an imbalance of under 0.2 electron followed the gradient poorly."]}, "run_times": {"this_property": ["r²SCAN single point with electric field gradients (12 atoms, 256 k-points, 800 eV cutoff): 44 s on 4 vCPUs (Intel Xeon).", "r²SCAN single point (12 atoms, 256 k-points): 22 s on 4 vCPUs (Intel Xeon).", "Together these used 4.4 vCPU-minutes."]}}